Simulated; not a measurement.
{"formula": "Cs4RbNaAs2", "space_group": "P-6m2", "property": "relaxed structure and formation energy", "method": {"name": "r²SCAN+rVV10", "program": "dft"}, "notes": ["A learned potential took the relaxation's first steps, and DFT finished it. No distortion of lower symmetry was looked for, except any that an order of spins or orbitals brings, so the crystal may be unstable against one.", "The hull is built from a list of measured and predicted phases of these elements, in the same method. Most of those were relaxed by a learned potential and then loosely by DFT, which in a few left the potential's cell as it was.", "A label such as Cs1 counts that element's sites, in the structure's order.", "The formation energy is relative to bcc Cs, bcc Rb, bcc Na and grey As.", "Our list of phases has no other structure of this formula, so none was compared."], "caution": "Some of these results are doubtful; see the notes after them.", "structure": {"cell": {"a": 5.803, "c": 11.505}, "sites": [["Cs", "2g", 0, 0, 0.3356], ["Cs", "2h", "1/3", "2/3", 0.165], ["Rb", "1e", "2/3", "1/3", 0], ["Na", "1f", "2/3", "1/3", 0.5], ["As", "1a", 0, 0, 0], ["As", "1d", "1/3", "2/3", 0.5]], "relaxed_in": "r²SCAN+rVV10", "before_relaxation": {"source": "a calculated one from the Open Quantum Materials Database", "space_group": "P-6m2", "cell": {"a": 5.824, "c": 11.95}, "sites": [["Cs", "2g", 0, 0, 0.3393], ["Cs", "2h", "1/3", "2/3", 0.1649], ["Rb", "1e", "2/3", "1/3", 0], ["Na", "1f", "2/3", "1/3", 0.5], ["As", "1a", 0, 0, 0], ["As", "1d", "1/3", "2/3", 0.5]]}}, "values": {"formation_energy_eV_per_atom": -0.453, "energy_above_hull_meV_per_atom": 22, "cohesive_energy_eV_per_atom": 1.85, "band_gap_eV": 0.15, "gap_is_direct": false, "least_direct_gap_eV": 0.51, "density_g_per_cm3": 3.91, "volume_Å3_per_atom": 41.94, "magnetic_order": "none", "dimensions_of_bonding": 3, "is_polar": false, "nearest_neighbours_Å": {"Na–As": 3.35, "Rb–As": 3.35, "Cs–Cs": 3.78}, "neighbours": {"Cs1": "4 Cs (1 at 3.78 and 3 at 3.88 Å), 3 Na at 3.85 Å and 4 As (3 at 3.85 and 1 at 3.86 Å) [CsAs₄ tetrahedron, angles 98 to 119°]", "Cs2": "4 Cs (1 at 3.80 and 3 at 3.88 Å), 3 Rb at 3.85 Å and 4 As at 3.85 Å [CsAs₄ tetrahedron, angles 98 to 120°]", "Rb": "3 As at 3.35 Å and 6 Cs at 3.85 Å", "Na": "3 As at 3.35 Å and 6 Cs at 3.85 Å", "As1": "3 Rb at 3.35 Å and 8 Cs (6 at 3.85 and 2 at 3.86 Å)", "As2": "3 Na at 3.35 Å and 8 Cs at 3.85 Å"}, "lowest_mixture_of_other_formulas": [{"formula": "Cs3As", "space_group": "P6_3cm", "share_of_atoms": 0.5, "formation_energy_eV_per_atom": -0.464, "structure_is_from": "the Materials Project"}, {"formula": "CsRbNaAs", "space_group": "P-3m1", "share_of_atoms": 0.5, "formation_energy_eV_per_atom": -0.485, "structure_is_from": "OQMD"}], "energy_above_that_mixture_meV_per_atom": 22}, "notes_on_the_results": {"notes": ["With a gap as narrow as this crystal's, r²SCAN+rVV10 can put the wrong valley lowest, as it does in Ge.", "Through its 3 As, Na shares corners with 6 Na (Na–As–Na 120°). That count leaves out Cs and Rb.", "No moments survive from a start with parallel spins.", "The band gap is indirect, from H to Γ. The least direct gap lies at Γ.", "In r²SCAN+rVV10, a gap as narrow as this crystal's is often half the real one, or less."], "on_the_method": {"known_error": "On compounds with a large volume per atom in our tests, it missed measured formation enthalpies by 0.06 eV per atom and volumes by 1.7% on average. Its competing phases and elements may have used any of our builds. Put on one zero, their energies agreed within 0.13 meV per atom in nine of ten, but about one magnetic run in fifty ended in another state."}}, "run_times": {"relaxation_and_ground_state": ["The learned potential PET-MAD, first guess at the structure, which DFT may not use (8 atoms): 15 s on 4 vCPUs (Intel Xeon).", "r²SCAN+rVV10 single point, 3 runs (8 atoms): from 12 s (75 k-points, light settings) to 33 s (32 k-points, spin-polarised) on 4 vCPUs (Intel Xeon), summing to 64 s.", "r²SCAN+rVV10 relaxation (8 atoms, 75 k-points, 6 steps): 33 s on 4 vCPUs (Intel Xeon).", "r²SCAN+rVV10 relaxation (8 atoms, 196 k-points, 2 steps): 9 s on 16 vCPUs (AMD EPYC).", "r²SCAN+rVV10 single point with band energies (8 atoms, 81 k-points, bands at 57 k-points): 23 s on 16 vCPUs (Intel Xeon).", "r²SCAN+rVV10 single point with band energies (8 atoms, 81 k-points, bands at 12 k-points): 22 s on 4 vCPUs (Intel Xeon).", "Together these used 17 vCPU-minutes."]}}